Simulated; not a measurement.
{"formula": "Nd2RhSi3", "space_group": "P6/mmm", "property": "phonon-limited electrical resistivity", "method": {"name": "Harmonic phonons and their coupling to the electrons by linear response in r²SCAN, without spin–orbit coupling, and then the Boltzmann equation, whose result our own script scales to the converged plasma energy", "program": "our DFT code", "known_error": "In our tests it gave 0.35 to 1.6 times the measured resistivities of 37 compounds, and typically 0.85 times, but no crystal in those tests has 4f moments."}, "notes": ["The mesh of phonons stands for a supercell 13 Å wide. The electrons' smearing of 0.4 eV, with which the phonons were calculated, can hide a weak charge-density wave. For the sums over the Fermi surface, the phonons and their coupling were interpolated onto a much denser mesh.", "The resistivity that is given without an axis is the inverse of the conductivity's mean over directions, the mean free path is a mean too, and the plasma energy a root mean square.", "The wire is a square one along the best of three directions at right angles, whose walls scatter every electron diffusely. Wires in other directions may differ: in our two tests on cubic metals, they gave up to 7% more in NiAl, and about twice as much in ReO₃.", "In our tests on 20 superconductors, λ in r²SCAN was typically 1.5 times the value inferred from experiment.", "The remaining notes are on the crystal's structure and ground state.", "Nd is calculated as trivalent, with its 4f electrons held in the core, so their moment and levels are left out. Its PAW file is pslibrary's, regenerated with an added f projector that was set by agreement with VASP."], "caution": "Some of these results are doubtful; see the notes after them.", "values": {"resistivity_300K_microohm_cm": 47, "resistivity_by_axis_300K_microohm_cm": {"a": 45, "c": 53}, "resistivity_rise_300K_percent_per_K": 0.37, "resistivity_77K_microohm_cm": 6.9, "resistivity_of_8nm_wire_along_best_of_three_axes_300K_microohm_cm": 76, "current_weighted_mean_free_path_300K_nm": 7.1, "drude_lifetime_300K_fs": 11, "electronic_thermal_conductivity_by_wiedemann_franz_300K_W_per_m_K": 16, "plasma_energy_eV": 3.0, "plasma_energy_by_axis_eV": {"a": 3.0, "c": 3.0}, "root_mean_square_fermi_speed_1e6_m_per_s": 0.38, "states_of_both_spins_at_fermi_level_per_eV_per_atom": 0.51, "electron_phonon_coupling_lambda": 0.47, "transport_electron_phonon_coupling": 0.46, "phonon_energy_below_which_half_of_the_transport_coupling_lies_meV": 17, "phonon_energy_below_which_half_of_the_resistivity_at_77K_lies_meV": 13}, "structure": {"cell": {"a": 8.221, "c": 4.237}, "sites": [["Nd", "1a", 0, 0, 0], ["Nd", "3f", 0.5, 0, 0], ["Rh", "2d", "1/3", "2/3", 0.5], ["Si", "6m", 0.1673, 0.3346, 0.5]], "relaxed_in": "r²SCAN", "starting_structure": "a calculated one from the Materials Project"}, "ground_state": {"method": "r²SCAN", "program": "our DFT code", "energy_above_hull_meV_per_atom": 0, "magnetic_order_without_4f_moments": "none"}, "notes_on_the_results": {"notes": ["The density of states is averaged over much less than 0.1 eV, and a mean over that range differs from it.", "In μΩ cm, the resistivity is 1207 times the transport coupling, λ_tr, over the square of the plasma energy in eV, times 0.94 for how fully 300 K excites the phonons, and times 0.82 for the rest: the current favours the states that scatter least, and the bands change within kT of the Fermi level. The rise with temperature and the value at 77 K are by Ziman's formula, which at 77 K lay 10 to 80% above the full Boltzmann equation in our tests.", "The mean free path isn't scaled to the converged plasma energy, and its convergence with the mesh for the Fermi surface wasn't checked. With an eighth of the points on the mesh for the Fermi surface, the resistivity comes out 1% lower, and the wire's differs by 1%. The full mesh's density of states is within 3% of the converged one. The phonons' own mesh wasn't refined. At q = (0, 0, 0.5) and q = (0.5, 0, 0.5) in the reciprocal axes of the cell that is given, where a distortion would double the primitive cell, the phonons are merely interpolated, so an instability there could be missed.", "The Fermi level lies on a narrow peak, where the density of states is 28% above its mean over about 0.2 eV either way. The smeared phonons don't feel that peak, and scattering would wash it out, so λ may be too high. The 4f moments of Nd, which would scatter the carriers too, are left out.", "The remaining notes are on the crystal's structure and ground state.", "The crystal's relaxation began in space group P6_3/mmc with 24 atoms in the primitive cell, and ended within 0.03 Å of the higher symmetry of space group P6/mmm."]}, "run_times": {"this_property": ["Our DFT code, r²SCAN single point, 2 runs (12 atoms): 10 s (54 k-points) and 18 s (432 k-points) on 4 vCPUs (AMD EPYC).", "Our DFT code, r²SCAN relaxation (12 atoms, 225 k-points, 3 steps): 9 s on 16 vCPUs (AMD EPYC).", "Our DFT code, r²SCAN DFPT electron–phonon coupling with its ground state, Boltzmann resistivity and Eliashberg equations (12 atoms, 324 k-points, 12-point q-mesh, 6,144-point fine k- and q-mesh): 15 min on 60 vCPUs (Intel Xeon).", "Together these used 15 vCPU-hours."]}}